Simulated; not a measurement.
{"formula": "LiCuThS3", "space_group": "Cmcm", "property": "effective masses", "method": {"name": "r²SCAN without spin–orbit coupling or phonons, as the bare bands' conductivity masses, averaged over each edge's carriers at 300 K", "program": "The DFT code and BoltzTraP2 26.3.1", "known_error": "We have no test on the bands of thorium, whose masses depend strongly on the functional."}, "notes": ["A carrier's mass is the harmonic mean over directions.", "The distance to the next band is the least at one k-point, among the states within 0.1 eV of the edge.", "In reality an actinide's 5f bands are much changed by spin–orbit coupling and by correlation, which are left out, so the figures for any edge that is made of them are only a rough guide.", "Coordinates of k are in the reciprocal axes of the conventional cell.", "The remaining notes are on the crystal's structure and ground state.", "r²SCAN puts Cu's and Ag's filled d levels too high, so such a compound's gap is typically 0.6 to 1.1 eV too narrow, and can close."], "structure": {"cell": {"a": 3.968, "b": 12.157, "c": 10.624}, "sites": [["Li", "4c", 0, 0.2475, 0.25], ["Cu", "4c", 0, 0.5227, 0.25], ["Th", "4a", 0, 0, 0], ["S", "4c", 0, 0.9132, 0.25], ["S", "8f", 0, 0.3587, 0.5826]], "relaxed_in": "r²SCAN", "starting_structure": "a calculated one from the Open Quantum Materials Database"}, "values": {"electron_mass_mₑ": 1.4, "electron_masses_by_direction_mₑ": {"along a": 0.92, "along b": 1.3, "along c": 3.0}, "electron_density_of_states_mass_mₑ": 1.5, "effective_density_of_conduction_states_at_300_K_per_cm3": 4.8e+19, "conduction_bottom_at": "zone-boundary point k = (0, 1, 0)", "distance_to_the_next_conduction_band_eV": 0.0, "hole_mass_mₑ": 1.5, "hole_masses_by_direction_mₑ": {"along b": 0.74, "along a": 2.9, "along c": 3.1}, "hole_density_of_states_mass_mₑ": 2.3, "effective_density_of_valence_states_at_300_K_per_cm3": 8.5e+19, "valence_top_at": "Γ", "distance_to_the_next_valence_band_eV": 0.04}, "ground_state": {"method": "r²SCAN", "program": "dft", "energy_above_hull_meV_per_atom": 70, "magnetic_order": "none"}, "run_times": {"this_property": ["r²SCAN single point with band energies, 3 runs (12 atoms, 48 k-points): from 8 s (bands at 7 k-points) to 19 s (bands at 50 k-points) on 4 vCPUs, summing to 37 s.", "r²SCAN single point with band energies, 4 runs (12 atoms, 48 k-points): from 9 s (bands at 158 k-points) to 16 s (bands at 320 k-points) on 16 vCPUs (Intel Xeon), summing to 53 s.", "BoltzTraP2, band interpolation and Boltzmann transport (12 atoms, 8 bands, 431 irreducible k-points): 13 s on 4 vCPUs (AMD EPYC).", "Together these used 17 vCPU-minutes."]}}